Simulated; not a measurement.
{"formula": "Sc4Co2Pd", "space_group": "R-3m", "property": "Bader charges", "method": {"name": "r²SCAN, with Bader's analysis of the density", "program": "our DFT code", "known_error": "In our tests on over 100 crystals, our DFT code's and VASP's mean charges of an element differed by 0.01 e in the median, and by about 0.3 e at most, in perchlorates, where our DFT code's match a calculation with all the electrons."}, "notes": ["Sites are numbered by element in the order of the structure's list, and are given only where an element's atoms differ by 0.05 e or more.", "A Bader charge is not an oxidation state: in a salt it's usually smaller, and in an alloy it also counts how the atoms share the space.", "Our own script averages the atoms' charges, and gives any maximum of the density on a bond between two like atoms of a non-metal or metalloid to those atoms.", "Electrons between the atoms, as in an electride, count as an atom's unless the density has a maximum there.", "The remaining notes are on the crystal's structure and ground state.", "r²SCAN puts the magnetic metals Cr, Fe and Co too low in energy beside many of their compounds, so one that has been made can seem unstable, most of all where that element is among its competing phases."], "caution": "The crystal's structure or ground state is in some doubt; see the notes after the results.", "structure": {"cell": {"a": 4.47, "c": 21.605}, "sites": [["Sc", "6c", 0, 0, 0.1297], ["Sc", "6c", 0, 0, 0.3813], ["Co", "6c", 0, 0, 0.2534], ["Pd", "3a", 0, 0, 0]], "relaxed_in": "r²SCAN", "starting_structure": "a calculated one from the Alexandria database"}, "values": {"mean_charges_e": {"Sc": 1.39, "Co": -1.93, "Pd": -1.68}, "charges_of_unlike_sites_e": {"Sc1": 1.33, "Sc2": 1.44}, "mean_basin_volumes_Å3": {"Sc": 12.3, "Co": 26.0, "Pd": 23.5}}, "ground_state": {"method": "r²SCAN", "program": "our DFT code", "energy_above_hull_meV_per_atom": 115, "magnetic_order": "antiferromagnetic"}, "notes_on_the_results": {"notes": ["The remaining notes are on the crystal's structure and ground state.", "Only some starts reach its moments, and DFT often gives such a metal moments that the real one lacks, so this one's may not be real.", "In its magnetic order, a distortion strains the crystal by up to 0.6% and shifts atoms by up to 0.01 Å, which is averaged out in the structure that is given."]}, "run_times": {"this_property": ["Our DFT code, r²SCAN single point with Bader charges (14 atoms, 432 k-points, spin-polarised): 84 s on 16 vCPUs (AMD EPYC)."]}}